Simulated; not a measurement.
{"material": "amorphous SiO₂/largely crystalline HfO₂ with an oxide layer of 75% Y and 25% P", "family": "dipole layers between amorphous silica and largely crystalline hafnia", "design": {"dopant": "P", "codopant": "Y", "share": 75}, "added_cations_1e14_per_cm2": {"P": 1.81, "Y": 5.44}, "method": "Learned potentials made this structure. NEP89 quenched the two films, and PET-MAD relaxed them, and then, with every mass set to 25 u, melted the middle of the stack at 5000 K, held it at 3200 K for 4.5 ps, cooled it to 1400 K in 9 ps and then to 100 K, and relaxed it. r²SCAN at 500 eV (PAW, Γ point, dipole correction) then relaxed it for up to 12 steps, towards 0.12 eV/Å. Atoms tagged 0 stayed where the potentials put them, and those tagged 2 moved as one body. The undoped stacks' and crystalline oxides' values were calculated beforehand in the DFT code, with the same PAW files. A threshold shift is the vacuum step of a blank, which is the same stack with a layer of HfO₂, less this stack's. In trials with P alone, no chain of bonds joined the silica to the hafnia in 3 of 16 cells. The shift of such a cell is that of two separate faces with the oxide between them, and not of a bonded gate stack.", "check_against_measurements": "This method missed its check: for six elements, differences between mean shifts were 0.32 V off, where 0.25 was allowed and predicting no change gives 0.44. That supports a large change's direction, and not its size. The other quantities are unchecked. No measured shift was compared for P. Measured with Y alone, in other stacks: −0.14 V for 0.1 nm of its oxide, and −0.22 V for 0.7 nm (Zheng et al., IEEE Transactions on Electron Devices, 2022).", "limits": "There is no silicon channel, gate metal or fixed charge, and the layer was put at the interface by hand. The potentials have no explicit long-range electrostatics. PET-MAD's energies favour large dipoles more than r²SCAN's do, so it probably exaggerates differences between layers. The slab's free faces can set its gap. The melt's height is fixed by an assumed volume for each oxide, which the added thickness mostly repeats.", "note": "This is one small glass. Its step scatters from glass to glass by 0.6 to 1.2 V, depending on the layer, so only the mean of many is a prediction. A state's shares are as the DFT code divides it among the atoms, and another division would give other shares.", "zero_of_the_shifts": "The blank only adds HfO₂ to HfO₂, which should shift nothing, yet its vacuum step lies 0.26 ± 0.05 V from that of the stack with no layer, for an unknown cause. So the zero of these shifts is unsure by about that much, and those from the blank were mostly more negative than the measured ones.", "threshold_shift_of_all_cells_V": {"mean": -0.339, "standard_error": 0.076, "cells": 128, "mean_from_the_stack_with_no_layer": -0.074}, "r2SCAN": {"vacuum_step_hafnia_less_silica_eV": -1.389, "slab_gap_eV": 4.28, "highest_filled_state_shares": {"O": 0.95, "Si": 0.0, "Hf": 0.05, "Y": 0.0, "P": 0.0}, "lowest_empty_state_shares": {"O": 0.39, "Si": 0.0, "Hf": 0.6, "Y": 0.01, "P": 0.0}, "threshold_shift_V": -0.535, "largest_force_left_eV_per_angstrom": 0.101, "dopants": {"P": {"effective_coordination_number": 3.83, "oxygen_bond_angstrom": 1.538, "share_of_its_oxygens_on_Si": 0.25, "share_of_its_oxygens_on_Hf": 0.0}, "Y": {"effective_coordination_number": 5.34, "oxygen_bond_angstrom": 2.262, "share_of_its_oxygens_on_Si": 0.4, "share_of_its_oxygens_on_Hf": 0.36}}, "Si_O_Si_bridges": 43, "oxygens_on_one_Si": 10, "O_O_bonds": 0}, "structure_from_the_learned_potentials": {"cell_angstrom": [10.5, 10.5, 30.0], "elements": "O O O O O Si O Si O O O O Si O Si O Si O Si O O O O Si O Si Si Si O Si O O O Si O Si Si O Si Si O O Si O O Si O Si O O O O O O O Si Si O O O O Si O O O O O O Si O O Si O O O O Hf O Hf Hf Hf Hf O O O O O O O Hf O O O O O O Hf O Hf Hf O O O O O O Hf O O O O Hf O Hf O O O Hf O Hf O O O O Hf O O O O O Hf Hf Hf O O Hf Hf O O Hf O Hf Hf Hf Y O O O P Y O O Y Y Y O O O O O P O O O O Y", "tags": "1110100010101001100111111110100100011111110100100011001110100000010000101121112222212122212111212212111121221121212122222211221222121111121121121111111111111111111111", "positions_angstrom": [[4.216, 1.75, 10.737], [2.818, 7.554, 10.065], [4.739, 3.65, 12.476], [7.817, 4.798, 8.255], [1.527, 0.429, 14.952], [1.522, 1.25, 6.504], [5.402, 3.393, 7.998], [4.64, 0.647, 6.636], [6.288, 10.324, 13.382], [2.52, 8.545, 5.684], [4.0, 4.932, 9.969], [1.077, 5.396, 6.985], [4.494, 0.444, 9.787], [9.558, 6.74, 8.216], [8.636, 4.002, 7.099], [9.508, 1.201, 9.798], [4.879, 5.197, 12.866], [3.071, 0.876, 6.39], [10.462, 2.067, 8.858], [7.097, 8.348, 11.927], [3.629, 6.034, 12.218], [7.54, 6.626, 10.058], [4.562, 8.528, 12.574], [0.428, 4.384, 10.713], [10.293, 10.383, 12.924], [3.048, 6.073, 10.695], [5.878, 9.372, 12.113], [1.106, 8.886, 6.402], [10.402, 4.124, 12.247], [4.436, 5.568, 6.003], [0.708, 10.421, 5.942], [0.746, 2.947, 10.072], [4.964, 9.688, 6.002], [10.241, 6.297, 6.797], [1.336, 2.779, 5.899], [5.21, 0.396, 14.482], [3.85, 2.3, 12.253], [0.348, 8.797, 15.182], [3.456, 8.617, 13.751], [9.808, 5.441, 13.095], [2.277, 2.522, 12.491], [9.589, 4.947, 10.076], [2.011, 4.146, 6.531], [0.507, 6.303, 13.583], [1.316, 8.785, 8.028], [4.153, 4.334, 8.483], [2.105, 9.201, 13.116], [5.995, 3.208, 6.474], [0.04, 7.7, 6.019], [4.352, 5.691, 7.624], [1.568, 5.461, 10.652], [8.785, 6.382, 12.301], [7.597, 3.036, 6.368], [9.241, 5.176, 6.13], [3.06, 10.158, 9.663], [0.831, 9.794, 13.97], [7.382, 6.793, 11.659], [9.753, 3.099, 7.84], [6.242, 5.845, 12.303], [5.626, 4.54, 5.609], [3.855, 8.33, 7.923], [4.02, 8.399, 6.294], [4.667, 7.1, 5.557], [5.421, 1.825, 5.87], [1.115, 1.322, 8.05], [5.567, 10.085, 10.68], [2.792, 3.655, 7.884], [5.012, 0.698, 8.22], [2.661, 8.774, 8.946], [3.067, 4.83, 5.489], [4.239, 9.591, 14.909], [8.626, 5.834, 9.185], [9.551, 2.984, 17.708], [5.668, 0.389, 20.883], [2.243, 2.059, 24.509], [2.035, 5.739, 20.815], [4.15, 9.477, 20.236], [4.455, 2.045, 18.674], [7.493, 8.456, 24.082], [2.241, 5.87, 22.987], [0.492, 8.458, 24.085], [0.493, 3.206, 24.084], [7.493, 6.983, 22.694], [9.199, 0.15, 20.806], [0.492, 9.708, 22.5], [2.312, 8.523, 20.625], [0.493, 1.735, 22.695], [5.743, 7.312, 24.508], [0.493, 4.458, 22.502], [6.067, 6.882, 19.234], [9.24, 9.75, 24.456], [3.5, 5.602, 16.586], [4.063, 7.435, 18.983], [7.841, 7.978, 19.357], [9.241, 2.059, 24.508], [1.499, 3.149, 19.437], [3.993, 8.456, 24.086], [7.491, 1.734, 22.694], [7.227, 9.724, 20.292], [5.742, 5.87, 22.986], [8.072, 2.58, 12.981], [1.824, 1.988, 17.087], [7.163, 2.619, 19.19], [1.967, 7.832, 17.312], [2.242, 7.31, 24.511], [5.981, 5.474, 20.677], [5.741, 0.621, 22.984], [9.242, 7.31, 24.51], [5.739, 8.3, 20.717], [0.173, 8.134, 19.338], [3.99, 4.456, 22.503], [0.652, 9.791, 20.415], [7.492, 9.707, 22.499], [0.806, 3.692, 17.47], [3.99, 9.706, 22.501], [2.914, 10.1, 18.405], [2.24, 9.751, 24.459], [2.241, 0.621, 22.985], [0.492, 6.984, 22.695], [9.242, 0.622, 22.983], [5.742, 2.06, 24.509], [5.741, 4.502, 24.461], [7.668, 5.373, 18.659], [0.617, 5.509, 18.645], [7.492, 3.206, 24.085], [3.992, 1.734, 22.696], [9.266, 5.663, 20.704], [3.992, 6.983, 22.698], [7.49, 4.457, 22.502], [2.239, 4.501, 24.462], [7.557, 4.211, 20.351], [9.242, 5.871, 22.986], [9.118, 1.679, 19.156], [5.513, 9.834, 18.603], [7.828, 0.274, 18.551], [2.633, 1.534, 18.926], [6.027, 1.167, 17.908], [9.242, 4.5, 24.458], [2.297, 0.573, 20.79], [9.302, 6.719, 18.726], [5.743, 9.752, 24.458], [0.483, 4.457, 20.513], [2.079, 7.087, 19.27], [3.992, 3.206, 24.086], [1.077, 6.653, 15.569], [9.342, 6.473, 16.798], [8.855, 4.693, 14.245], [5.035, 5.337, 14.533], [8.635, 3.062, 14.313], [7.492, 5.206, 16.377], [7.758, 3.031, 15.536], [9.36, 3.082, 20.597], [1.769, 2.565, 14.621], [9.837, 1.644, 11.911], [1.209, 9.993, 16.919], [3.122, 7.41, 14.742], [6.09, 6.917, 17.17], [5.569, 4.176, 16.701], [5.744, 0.896, 15.918], [1.002, 4.425, 15.714], [4.387, 4.587, 15.846], [4.275, 1.33, 13.532], [10.022, 2.411, 14.416], [0.327, 0.492, 18.782], [3.631, 3.411, 15.31], [4.196, 7.85, 16.696]]}, "structure_after_r2SCAN": {"cell_angstrom": [10.5, 10.5, 30.0], "elements": "O O O O O Si O Si O O O O Si O Si O Si O Si O O O O Si O Si Si Si O Si O O O Si O Si Si O Si Si O O Si O O Si O Si O O O O O O O Si Si O O O O Si O O O O O O Si O O Si O O O O Hf O Hf Hf Hf Hf O O O O O O O Hf O O O O O O Hf O Hf Hf O O O O O O Hf O O O O Hf O Hf O O O Hf O Hf O O O O Hf O O O O O Hf Hf Hf O O Hf Hf O O Hf O Hf Hf Hf Y O O O P Y O O Y Y Y O O O O O P O O O O Y", "tags": "1110100010101001100111111110100100011111110100100011001110100000010000101121112222212122212111212212111121221121212122222211221222121111121121121111111111111111111111", "positions_angstrom": [[4.227, 1.842, 10.624], [2.791, 7.556, 10.054], [4.906, 3.741, 12.36], [7.817, 4.798, 8.255], [1.525, 0.566, 14.713], [1.522, 1.25, 6.504], [5.402, 3.393, 7.998], [4.64, 0.647, 6.636], [6.309, 10.449, 13.264], [2.52, 8.545, 5.684], [3.97, 4.941, 9.96], [1.077, 5.396, 6.985], [4.488, 0.487, 9.755], [9.558, 6.74, 8.216], [8.636, 4.002, 7.099], [9.448, 1.218, 9.748], [4.917, 5.288, 12.784], [3.071, 0.876, 6.39], [10.462, 2.067, 8.858], [7.167, 8.46, 11.861], [3.602, 6.055, 12.197], [7.556, 6.693, 10.003], [4.609, 8.616, 12.439], [0.418, 4.37, 10.714], [10.27, 10.432, 12.742], [3.011, 6.077, 10.679], [5.928, 9.463, 12.02], [1.106, 8.886, 6.402], [10.364, 4.125, 12.242], [4.436, 5.568, 6.003], [0.708, 10.421, 5.942], [0.722, 2.935, 10.071], [4.964, 9.688, 6.002], [10.241, 6.297, 6.797], [1.336, 2.779, 5.899], [5.207, 0.548, 14.322], [3.916, 2.469, 12.113], [0.412, 8.896, 14.992], [3.484, 8.744, 13.59], [9.796, 5.479, 13.05], [2.376, 2.836, 12.326], [9.564, 4.931, 10.086], [2.011, 4.146, 6.531], [0.507, 6.371, 13.439], [1.316, 8.785, 8.028], [4.153, 4.334, 8.483], [2.137, 9.307, 12.929], [5.995, 3.208, 6.474], [0.04, 7.7, 6.019], [4.352, 5.691, 7.624], [1.534, 5.466, 10.632], [8.761, 6.418, 12.27], [7.597, 3.036, 6.368], [9.241, 5.176, 6.13], [3.077, 10.156, 9.67], [0.849, 9.893, 13.773], [7.404, 6.897, 11.593], [9.753, 3.099, 7.84], [6.217, 6.003, 12.186], [5.626, 4.54, 5.609], [3.855, 8.33, 7.923], [4.02, 8.399, 6.294], [4.667, 7.1, 5.557], [5.421, 1.825, 5.87], [1.115, 1.322, 8.05], [5.629, 10.187, 10.605], [2.792, 3.655, 7.884], [5.012, 0.698, 8.22], [2.661, 8.774, 8.946], [3.067, 4.83, 5.489], [4.233, 9.748, 14.742], [8.626, 5.834, 9.185], [9.723, 3.173, 17.517], [5.846, 0.561, 20.596], [2.408, 2.238, 24.243], [2.177, 5.906, 20.562], [4.294, 9.662, 19.974], [4.576, 2.166, 18.481], [7.658, 8.636, 23.816], [2.406, 6.049, 22.721], [0.657, 8.637, 23.819], [0.658, 3.385, 23.818], [7.658, 7.163, 22.428], [9.355, 0.331, 20.554], [0.657, 9.887, 22.234], [2.457, 8.696, 20.388], [0.658, 1.914, 22.429], [5.909, 7.491, 24.242], [0.658, 4.637, 22.236], [6.194, 7.051, 19.005], [9.405, 9.93, 24.19], [3.518, 5.731, 16.443], [4.192, 7.594, 18.76], [7.969, 8.155, 19.07], [9.406, 2.238, 24.242], [1.688, 3.336, 19.202], [4.158, 8.636, 23.82], [7.656, 1.913, 22.428], [7.392, 9.879, 20.048], [5.907, 6.049, 22.72], [7.951, 2.646, 13.013], [1.937, 2.138, 16.83], [7.299, 2.793, 18.965], [2.078, 7.992, 17.093], [2.407, 7.489, 24.245], [6.136, 5.655, 20.451], [5.906, 0.8, 22.718], [9.407, 7.489, 24.244], [5.89, 8.476, 20.464], [0.301, 8.316, 19.087], [4.155, 4.635, 22.237], [0.816, 9.963, 20.159], [7.657, 9.886, 22.232], [0.968, 3.864, 17.245], [4.155, 9.886, 22.235], [3.007, 10.235, 18.175], [2.405, 9.931, 24.193], [2.407, 0.8, 22.719], [0.658, 7.164, 22.429], [9.407, 0.801, 22.717], [5.907, 2.24, 24.243], [5.907, 4.681, 24.195], [7.796, 5.546, 18.434], [0.747, 5.682, 18.389], [7.657, 3.385, 23.819], [4.158, 1.913, 22.43], [9.419, 5.844, 20.447], [4.157, 7.162, 22.432], [7.655, 4.636, 22.235], [2.404, 4.68, 24.195], [7.703, 4.381, 20.112], [9.408, 6.05, 22.72], [9.249, 1.851, 18.926], [5.618, 9.974, 18.309], [7.954, 0.451, 18.317], [2.744, 1.692, 18.658], [6.15, 1.335, 17.692], [9.407, 4.679, 24.192], [2.452, 0.744, 20.53], [9.432, 6.893, 18.479], [5.908, 9.931, 24.192], [0.626, 4.625, 20.254], [2.213, 7.26, 19.041], [4.157, 3.385, 23.82], [1.167, 6.778, 15.389], [9.428, 6.631, 16.561], [8.846, 4.738, 14.208], [5.115, 5.462, 14.435], [8.609, 3.104, 14.31], [7.528, 5.356, 16.209], [7.782, 3.096, 15.565], [9.507, 3.259, 20.359], [1.791, 2.707, 14.406], [9.608, 1.672, 11.844], [1.302, 10.123, 16.69], [3.188, 7.534, 14.578], [6.182, 7.063, 16.94], [5.592, 4.313, 16.601], [5.763, 1.072, 15.722], [1.047, 4.544, 15.463], [4.426, 4.716, 15.725], [4.249, 1.445, 13.368], [9.98, 2.431, 14.342], [0.468, 0.681, 18.54], [3.677, 3.56, 15.136], [4.293, 8.038, 16.506]]}, "run_times": ["melt and quench of 2 cells with the learned potential PET-MAD, 64 runs (166 atoms): 2,109 to 5,119 s each on 4 vCPUs (AMD EPYC, Intel Xeon).", "r²SCAN relaxation, 128 runs (166 atoms): 110 to 1,414 s each on 16 vCPUs (AMD EPYC, Intel Xeon).", "HSE06 single point, 4 runs (166 atoms): 738 to 1,141 s each on 16 vCPUs (Intel Xeon)."]}